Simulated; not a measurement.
{"series": "A free film of a compound in the phase monoclinic (P2₁/c) with (011) faces, 8 layers of cations thick, at its crystal's own lattice, with 1 × (O replaced by 2 F) on each face of the cell", "what_changes": "the compound", "about": "These values are gathered from the members' own records, and the series may have further members that aren't given here. A pair of members is compared in the methods that have both. The methods disagree on it if two put it in opposite orders, each by more than any stated margin, and it's otherwise too close to tell if one is within that margin. Signs are counted likewise. A percentage is null where the mean size is within the margin. Agreement between methods doesn't show that they're right.", "quantities": [{"quantity": "the mean surface energy of its two faces, against free HF and H2O at 0 K, in J/m²", "methods_and_checks": ["Single points, in VASP unless another code is named, on r²SCAN+rVV10 structures that the learned potential PET-MAD searched, at 0 K with static nuclei. One-shot HSE06 is HSE06's energy and levels on r²SCAN+rVV10's orbitals, without self-consistency. It hasn't been checked against measurements. A search with twice the effort, from another seed, found a lower form, by over 0.02 J/m², in 3 of 34 films with an ending or moved ions that keep their phase. The largest gain was 0.09 J/m², or 8% of their mean surface energy. The records give the forms so found, but a film with no such start may have missed as much."], "members": [{"member": "HfO2", "r²SCAN+rVV10": 0.493, "r²SCAN": 0.275, "PBEsol": 0.28, "LDA": 0.395, "one-shot HSE06": 0.202}, {"member": "ZrO2", "r²SCAN+rVV10": 0.414, "r²SCAN": 0.212, "PBEsol": 0.219, "LDA": 0.331, "one-shot HSE06": 0.146}, {"member": "Hf0.5Zr0.5O2", "r²SCAN+rVV10": 0.452, "r²SCAN": 0.242, "PBEsol": 0.249, "LDA": 0.362, "one-shot HSE06": 0.172}], "agreement": {"margin": 0.02, "all methods": {"on_each_member's_sign": {"agree": 3, "disagree": 0}, "on_each_pair's_order": {"agree": 3, "disagree": 0}}, "r²SCAN against r²SCAN+rVV10": {"on_each_member's_sign": {"agree": 3, "disagree": 0}, "on_each_pair's_order": {"agree": 3, "disagree": 0}, "mean_difference": -0.21, "mean_absolute_difference_as_percent_of_the_mean_size": 46.4, "mean_absolute_difference_in_changes_between_members_as_percent_of_their_mean_size": 20.3}, "PBEsol against r²SCAN+rVV10": {"on_each_member's_sign": {"agree": 3, "disagree": 0}, "on_each_pair's_order": {"agree": 3, "disagree": 0}, "mean_difference": -0.204, "mean_absolute_difference_as_percent_of_the_mean_size": 45.0, "mean_absolute_difference_in_changes_between_members_as_percent_of_their_mean_size": 22.8}, "LDA against r²SCAN+rVV10": {"on_each_member's_sign": {"agree": 3, "disagree": 0}, "on_each_pair's_order": {"agree": 3, "disagree": 0}, "mean_difference": -0.0903, "mean_absolute_difference_as_percent_of_the_mean_size": 19.9, "mean_absolute_difference_in_changes_between_members_as_percent_of_their_mean_size": 19.0}, "one-shot HSE06 against r²SCAN+rVV10": {"on_each_member's_sign": {"agree": 3, "disagree": 0}, "on_each_pair's_order": {"agree": 3, "disagree": 0}, "mean_difference": -0.28, "mean_absolute_difference_as_percent_of_the_mean_size": 61.7, "mean_absolute_difference_in_changes_between_members_as_percent_of_their_mean_size": 29.1}}}, {"quantity": "the film's energy over the compound's usual crystal, against free HF and H2O at 0 K, in meV per cation", "methods_and_checks": ["Single points, in VASP unless another code is named, on r²SCAN+rVV10 structures that the learned potential PET-MAD searched, at 0 K with static nuclei. One-shot HSE06 is HSE06's energy and levels on r²SCAN+rVV10's orbitals, without self-consistency. It hasn't been checked against measurements. A search with twice the effort, from another seed, found a lower form, by over 0.02 J/m², in 3 of 34 films with an ending or moved ions that keep their phase. The largest gain was 0.09 J/m², or 8% of their mean surface energy. The records give the forms so found, but a film with no such start may have missed as much."], "members": [{"member": "HfO2", "r²SCAN+rVV10": 143.4, "r²SCAN": 79.9, "PBEsol": 81.6, "LDA": 114.8, "one-shot HSE06": 58.6}, {"member": "ZrO2", "r²SCAN+rVV10": 122.5, "r²SCAN": 62.9, "PBEsol": 64.9, "LDA": 97.9, "one-shot HSE06": 43.1}, {"member": "Hf0.5Zr0.5O2", "r²SCAN+rVV10": 132.5, "r²SCAN": 70.9, "PBEsol": 73.0, "LDA": 106.0, "one-shot HSE06": 50.5}], "agreement": {"margin": 3.0, "all methods": {"on_each_member's_sign": {"agree": 3, "disagree": 0}, "on_each_pair's_order": {"agree": 3, "disagree": 0}}, "r²SCAN against r²SCAN+rVV10": {"on_each_member's_sign": {"agree": 3, "disagree": 0}, "on_each_pair's_order": {"agree": 3, "disagree": 0}, "mean_difference": -61.6, "mean_absolute_difference_as_percent_of_the_mean_size": 46.4, "mean_absolute_difference_in_changes_between_members_as_percent_of_their_mean_size": 18.7}, "PBEsol against r²SCAN+rVV10": {"on_each_member's_sign": {"agree": 3, "disagree": 0}, "on_each_pair's_order": {"agree": 3, "disagree": 0}, "mean_difference": -59.6, "mean_absolute_difference_as_percent_of_the_mean_size": 44.9, "mean_absolute_difference_in_changes_between_members_as_percent_of_their_mean_size": 20.1}, "LDA against r²SCAN+rVV10": {"on_each_member's_sign": {"agree": 3, "disagree": 0}, "on_each_pair's_order": {"agree": 3, "disagree": 0}, "mean_difference": -26.6, "mean_absolute_difference_as_percent_of_the_mean_size": 20.0, "mean_absolute_difference_in_changes_between_members_as_percent_of_their_mean_size": 19.1}, "one-shot HSE06 against r²SCAN+rVV10": {"on_each_member's_sign": {"agree": 3, "disagree": 0}, "on_each_pair's_order": {"agree": 3, "disagree": 0}, "mean_difference": -82.1, "mean_absolute_difference_as_percent_of_the_mean_size": 61.8, "mean_absolute_difference_in_changes_between_members_as_percent_of_their_mean_size": 25.8}}}, {"quantity": "the film's gap, in eV", "methods_and_checks": ["Single points, in VASP unless another code is named, on r²SCAN+rVV10 structures that the learned potential PET-MAD searched, at 0 K with static nuclei. One-shot HSE06 is HSE06's energy and levels on r²SCAN+rVV10's orbitals, without self-consistency. The crystals' ionisation energies in HSE06, one-shot or self-consistent, against 9 from photoemission on oxides and GaN: 7% off on average (our mark is 10%), and 3 are too large in size; the changes between them are 71% off (mark 50%), and 24 of 27 go the right way. This missed our marks. A search with twice the effort, from another seed, found a lower form, by over 0.02 J/m², in 3 of 34 films with an ending or moved ions that keep their phase. The largest gain was 0.09 J/m², or 8% of their mean surface energy. The records give the forms so found, but a film with no such start may have missed as much. One-shot gaps are wider than self-consistent ones by 10% in TiO2, 32% in CeO2, and within 5% of them in our other compounds that had both."], "members": [{"member": "HfO2", "r²SCAN+rVV10": 4.64, "one-shot HSE06": 5.86}, {"member": "ZrO2", "r²SCAN+rVV10": 4.25, "one-shot HSE06": 5.44}, {"member": "Hf0.5Zr0.5O2", "r²SCAN+rVV10": 4.34, "one-shot HSE06": 5.55}], "agreement": {"margin": 0.05, "one-shot HSE06 against r²SCAN+rVV10": {"on_each_member's_sign": {"agree": 3, "disagree": 0}, "on_each_pair's_order": {"agree": 3, "disagree": 0}, "mean_difference": 1.21, "mean_absolute_difference_as_percent_of_the_mean_size": 27.4, "mean_absolute_difference_in_changes_between_members_as_percent_of_their_mean_size": 7.7}}}, {"quantity": "the crystal's ionisation energy through the film's faces, as their mean, in eV", "methods_and_checks": ["Single points, in VASP unless another code is named, on r²SCAN+rVV10 structures that the learned potential PET-MAD searched, at 0 K with static nuclei. One-shot HSE06 is HSE06's energy and levels on r²SCAN+rVV10's orbitals, without self-consistency. The crystals' ionisation energies in HSE06, one-shot or self-consistent, against 9 from photoemission on oxides and GaN: 7% off on average (our mark is 10%), and 3 are too large in size; the changes between them are 71% off (mark 50%), and 24 of 27 go the right way. This missed our marks. A search with twice the effort, from another seed, found a lower form, by over 0.02 J/m², in 3 of 34 films with an ending or moved ions that keep their phase. The largest gain was 0.09 J/m², or 8% of their mean surface energy. The records give the forms so found, but a film with no such start may have missed as much. One-shot gaps are wider than self-consistent ones by 10% in TiO2, 32% in CeO2, and within 5% of them in our other compounds that had both."], "members": [{"member": "HfO2", "r²SCAN+rVV10": 8.31, "one-shot HSE06": 9.04}, {"member": "ZrO2", "r²SCAN+rVV10": 8.22, "one-shot HSE06": 8.94}, {"member": "Hf0.5Zr0.5O2", "r²SCAN+rVV10": 8.25, "one-shot HSE06": 8.98}], "agreement": {"margin": 0.05, "one-shot HSE06 against r²SCAN+rVV10": {"on_each_member's_sign": {"agree": 3, "disagree": 0}, "on_each_pair's_order": {"agree": 2, "disagree": 0, "too_close_to_tell": 1}, "mean_difference": 0.727, "mean_absolute_difference_as_percent_of_the_mean_size": 8.8, "mean_absolute_difference_in_changes_between_members_as_percent_of_their_mean_size": 11.1}}}, {"quantity": "the energy of the change from the bare film, against free HF and H2O at 0 K, in eV for each (O replaced by 2 F)", "methods_and_checks": ["Single points, in VASP unless another code is named, on r²SCAN+rVV10 structures that the learned potential PET-MAD searched, at 0 K with static nuclei. One-shot HSE06 is HSE06's energy and levels on r²SCAN+rVV10's orbitals, without self-consistency. It hasn't been checked against measurements. A search with twice the effort, from another seed, found a lower form, by over 0.02 J/m², in 3 of 34 films with an ending or moved ions that keep their phase. The largest gain was 0.09 J/m², or 8% of their mean surface energy. The records give the forms so found, but a film with no such start may have missed as much."], "members": [{"member": "HfO2", "r²SCAN+rVV10": -3.468, "r²SCAN": -3.436, "PBEsol": -3.149, "LDA": -3.345, "one-shot HSE06": -3.287}, {"member": "ZrO2", "r²SCAN+rVV10": -3.285, "r²SCAN": -3.259, "PBEsol": -3.009, "LDA": -3.216, "one-shot HSE06": -3.173}, {"member": "Hf0.5Zr0.5O2", "r²SCAN+rVV10": -3.37, "r²SCAN": -3.342, "PBEsol": -3.074, "LDA": -3.274, "one-shot HSE06": -3.225}], "agreement": {"margin": 0.03, "all methods": {"on_each_member's_sign": {"agree": 3, "disagree": 0}, "on_each_pair's_order": {"agree": 3, "disagree": 0}}, "r²SCAN against r²SCAN+rVV10": {"on_each_member's_sign": {"agree": 3, "disagree": 0}, "on_each_pair's_order": {"agree": 3, "disagree": 0}, "mean_difference": 0.0287, "mean_absolute_difference_as_percent_of_the_mean_size": 0.8, "mean_absolute_difference_in_changes_between_members_as_percent_of_their_mean_size": 3.3}, "PBEsol against r²SCAN+rVV10": {"on_each_member's_sign": {"agree": 3, "disagree": 0}, "on_each_pair's_order": {"agree": 3, "disagree": 0}, "mean_difference": 0.297, "mean_absolute_difference_as_percent_of_the_mean_size": 8.8, "mean_absolute_difference_in_changes_between_members_as_percent_of_their_mean_size": 23.5}, "LDA against r²SCAN+rVV10": {"on_each_member's_sign": {"agree": 3, "disagree": 0}, "on_each_pair's_order": {"agree": 3, "disagree": 0}, "mean_difference": 0.096, "mean_absolute_difference_as_percent_of_the_mean_size": 2.8, "mean_absolute_difference_in_changes_between_members_as_percent_of_their_mean_size": 29.5}, "one-shot HSE06 against r²SCAN+rVV10": {"on_each_member's_sign": {"agree": 3, "disagree": 0}, "on_each_pair's_order": {"agree": 3, "disagree": 0}, "mean_difference": 0.146, "mean_absolute_difference_as_percent_of_the_mean_size": 4.3, "mean_absolute_difference_in_changes_between_members_as_percent_of_their_mean_size": 37.7}}}, {"quantity": "the mean surface stress, in N/m", "methods_and_checks": ["Single points, in VASP unless another code is named, on r²SCAN+rVV10 structures that the learned potential PET-MAD searched, at 0 K with static nuclei. One-shot HSE06 is HSE06's energy and levels on r²SCAN+rVV10's orbitals, without self-consistency. It hasn't been checked against measurements. A search with twice the effort, from another seed, found a lower form, by over 0.02 J/m², in 3 of 34 films with an ending or moved ions that keep their phase. The largest gain was 0.09 J/m², or 8% of their mean surface energy. The records give the forms so found, but a film with no such start may have missed as much."], "members": [{"member": "HfO2", "r²SCAN+rVV10": 0.26}, {"member": "ZrO2", "r²SCAN+rVV10": 0.12}, {"member": "Hf0.5Zr0.5O2", "r²SCAN+rVV10": 0.17}]}]}